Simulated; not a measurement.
{"title": "Diffusion of Cu through HfB₂, by Hf vacancies", "series": ["Cu in conducting borides, oxides and phosphides, on a metal's site", "Guests in HfB₂, on the Hf site"], "method": "Plane-wave PAW DFT in our DFT code, in a neutral periodic cell of the ideal crystal, of fixed size, at 0 K, with no zero-point energy or spin–orbit coupling. The learned potential PET-OMat-S 1.0 proposed starting structures, and gives none of the values. r²SCAN relaxed them with quicker settings: a 2×2×2 k-mesh, a smearing of 0.2 eV, coarser grids, larger cores for a host's late metals, and plane waves that fade out around 390 eV. r²SCAN's energies are single points at those structures, on a 5×5×5 mesh (interpolated from a coarser one) with that cutoff at 450 eV and a search for lower electronic and magnetic states, and are extrapolated from a smearing of 0.1 eV to none. PBEsol, RPBE and optB86b-vdW gave single points on the coarse mesh, with spin only where r²SCAN has moments and with those structures stretched to each one's own lattice, and take r²SCAN's correction for the mesh. HSE06 did likewise at r²SCAN's lattice, for r²SCAN's lowest form and highest saddle alone, though a hybrid on so coarse a mesh is unreliable in a conductor.", "search": "The potential found 13 forms and tried 75 paths between them. r²SCAN then made 20 relaxations, screened the saddles that could matter by single points, and made 13 climbing-image elastic bands, from bent starts. No saddle's vibrations were calculated. The search allows one vacancy, within 5.7 Å of the guest, and at most one host atom on a wrong site, so it leaves out clusters of vacancies. This is diffusion through the perfect lattice, while in a real film grain boundaries are often much faster.", "definitions": "The migration barrier is the highest saddle of the lowest path found on which the guest can travel without end, over the defect's lowest form. The pair has to travel as a whole, so the vacancy must also get round the guest, or leave it and come back. A binding energy is positive where the two attract. The activation energies are the highest saddle over the lone guest on its site, with and without the cost of making the vacancy, and hold at low temperature while few guests are paired. But where a vacancy costs less than the binding energy, most guests on these sites are paired in equilibrium, so the one with equilibrium vacancies counts from the pair, and equals the migration barrier. Clusters aren't allowed for. A guest that prefers another sort of site has to pay that difference too. A removed host atom goes to a reservoir at either of two limits. Each is where the host meets that pure element (hexagonal close-packed Hf; α-rhombohedral B) or, if that comes first, where the other element's vacancies cost nothing. Each method has its own limits, which are named as in r²SCAN. These are outer bounds, which ignore antisites, the host's other compounds and any that the guest would form. A relaxation volume is by how much the defect would swell the crystal at a fixed shape (which the bulk modulus also assumes), and directions are on the conventional cell's three axes.", "known_errors": "Against measurements, the main method's activation energies with equilibrium vacancies, taken at a pure element's chemical potential or midway between the two and not at these records' narrower limits, were 51% off on average (2.25 eV, and at worst 101% too high, for Mo in MoSi₂) for 10 cases in TiC, ZrC, NbC, NiAl, MoSi₂, TiSi₂, CoSi₂ and TiN, and 9 were too high. That misses our mark for the values. The other functionals erred alike. The cell's size and the search's limits explain a part. The rest, which wasn't tested, is probably that real samples are off stoichiometry, and diffuse by clusters of defects or along boundaries. So diffusion in a real film may be many decades faster. The barrier wasn't checked apart from the other terms. In tests, a final mesh 1.6 times as dense moved 9 barriers by 0.01 eV on average (0.4% of their size, and 0.03 eV at most), and 21 vacancies' formation energies by 0.03 eV on average (1.4% of their size, and 0.13 eV at most). Cells of twice the size moved 14 barriers by 0.09 eV on average (3.0% of their size, and 0.39 eV at most), and 12 vacancies' formation energies by 0.07 eV on average (2.3% of their size, and 0.29 eV at most). VASP in our DFT code's place moved 7 barriers by 0.01 eV on average (0.3% of their size, and 0.02 eV at most), and 4 vacancies' formation energies by 0.01 eV on average (0.3% of their size, and 0.02 eV at most). The search can miss a lower path or form. Of 53 routes that a test searched again, twice as hard and with other potentials, 4 ended with a saddle or a resting form over 0.1 eV lower, and 2 with one that much higher, by up to 23% of the barrier. Binding energies are less sure in proportion. The denser mesh moved 7 of them by 0.03 eV on average (9% of their size, and 0.06 eV at most), and the larger cells moved 10 by 0.04 eV (10%, and 0.14 eV at most).", "doubts": ["Some of these results are doubtful; see the notes after them."], "host": {"name": "HfB₂", "structure": "AlB₂ type", "space_group": "P6/mmm (191)", "r²SCAN lattice constants, Å": [3.137, 3.137, 3.479], "r²SCAN bulk modulus, GPa": 258, "supercell": "192 sites, at least 12.55 Å from their images", "formation energy, eV per atom": {"r²SCAN": -1.07, "PBEsol": -1.08, "RPBE": -0.98, "optB86b-vdW": -1.04}, "r²SCAN mean Bader charges, e": {"Hf": 1.69, "B": -0.85}, "r²SCAN chemical potentials, in eV from the pure elements'": {"Hf-rich": {"Hf": 0.0, "B": -1.6}, "B-rich": {"Hf": -3.21, "B": 0.0}}}, "values": {"migration barrier, eV": {"r²SCAN": 4.51, "PBEsol": 4.61, "RPBE": 4.34, "optB86b-vdW": 4.45, "HSE06": 4.61}, "vacancy's formation energy, eV": {"against pure Hf": {"r²SCAN": 4.62, "PBEsol": 5.1, "RPBE": 4.33, "optB86b-vdW": 4.76}, "Hf-rich": {"r²SCAN": 4.62, "PBEsol": 5.1, "RPBE": 4.33, "optB86b-vdW": 4.76}, "B-rich": {"r²SCAN": 1.41, "PBEsol": 1.86, "RPBE": 1.39, "optB86b-vdW": 1.63}}, "activation energy with equilibrium vacancies, eV": {"Hf-rich": {"r²SCAN": 9.31, "PBEsol": 9.89, "RPBE": 8.79, "optB86b-vdW": 9.35}, "B-rich": {"r²SCAN": 6.1, "PBEsol": 6.66, "RPBE": 5.85, "optB86b-vdW": 6.22}}, "binding energy of the lowest pair, eV": {"r²SCAN": -0.18, "PBEsol": -0.18, "RPBE": -0.12, "optB86b-vdW": -0.14}, "activation energy at a fixed concentration of vacancies, eV": {"r²SCAN": 4.68, "PBEsol": 4.79, "RPBE": 4.46, "optB86b-vdW": 4.59}, "r²SCAN binding energy of a pair 5.43 Å apart, partly with the quicker settings, eV": -0.48, "the path's highest hop that moves the guest": {"in which": "the guest moves 1.47 Å", "its top over the lowest pair, eV": {"r²SCAN": 0.13, "PBEsol": 0.19, "RPBE": 0.15, "optB86b-vdW": 0.16}}, "directions": "That barrier is for travel within the (0 0 1) plane or any equivalent. A vacancy that goes further than 5.7 Å from the guest wasn't tried, and might open more directions at that barrier.", "migration barrier in all three dimensions (an upper bound), eV": {"r²SCAN": 8.7, "PBEsol": 8.83, "RPBE": 8.25, "optB86b-vdW": 8.61}, "agreement": "r²SCAN, PBEsol, RPBE and optB86b-vdW put the migration barrier from 4.34 to 4.61 eV, a spread of 6% of r²SCAN's value."}, "rates": {"about": "Each is log₁₀ of a rate in s⁻¹, as ν exp(−E/kT) with that functional's energy. ν is 3.6 THz, the frequency in a sine-shaped well of the limiting hop's r²SCAN height, length and mass. That leaves out the entropy and the number of equivalent hops, which can add two or more decades, and an error of 0.1 eV is 0.75 decades at 400 °C.", "one pair's passages over the highest saddle": {"100 °C": {"r²SCAN": -48.3, "PBEsol": -49.8, "RPBE": -46.0, "optB86b-vdW": -47.5}, "400 °C": {"r²SCAN": -21.2, "PBEsol": -22.0, "RPBE": -19.9, "optB86b-vdW": -20.8}, "800 °C": {"r²SCAN": -8.6, "PBEsol": -9.1, "RPBE": -7.8, "optB86b-vdW": -8.3}}}, "the lowest form, in r²SCAN": {"form": "The guest lies off the sites, 0.83 Å from the nearest. Empty sites: Hf (0.8 Å from the guest), Hf (2.3 Å from the guest).", "guest's nearest atoms' distances, Å": {"B": [2.12, 2.12, 2.12, 2.12, 2.62, 2.62, 2.62, 2.62]}, "guest's Bader charge, e": 0.35, "guest's Bader volume, Å³": 11.6, "guest's moment, μB": 0.0, "relaxation volume, Å³": -3.4, "atoms around the guest (x y z from it, Å)": "B 0.40 -1.10 1.76; B 0.40 -1.10 -1.76; B -1.16 -0.20 1.76; B -1.16 -0.20 -1.76; B 1.95 -0.17 1.74; B 1.95 -0.17 -1.74; B -1.13 1.61 1.74; B -1.13 1.61 -1.74; Hf 1.94 -1.99 0.00; Hf -2.70 0.69 0.00; B 0.42 2.52 1.74; B 0.42 2.52 -1.74; B 1.96 1.62 1.74; B 1.96 1.62 -1.74; B 0.39 -2.88 1.74; B 0.39 -2.88 -1.74; B -2.70 -1.10 1.73; B -2.70 -1.10 -1.73"}, "the highest saddle, in r²SCAN": {"on a hop in which": "an atom of Hf moves 3.06 Å", "that atom's nearest atoms' distances, Å": {"B": [2.13, 2.13, 2.42, 2.42, 2.58, 2.58, 2.58, 2.58], "Cu": [2.68]}, "guest's nearest atoms' distances, Å": {"B": [2.15, 2.16, 2.35, 2.35, 2.35, 2.35], "Hf": [2.65, 2.65, 2.68]}, "guest's Bader charge, e": 0.16, "guest's Bader volume, Å³": 10.6, "guest's moment, μB": 0.0, "relaxation volume, Å³": 1.3, "atoms around the guest (x y z from it, Å)": "B 1.05 0.61 -1.78; B 1.05 0.61 1.78; B 1.01 -1.19 -1.76; B -0.53 1.47 -1.76; B 1.01 -1.19 1.76; B -0.53 1.47 1.76; Hf 2.63 -0.31 0.00; Hf 1.05 2.43 0.00; Hf -2.32 -1.34 0.00; B -0.60 -2.09 -1.77; B -2.11 0.53 -1.77; B -0.60 -2.09 1.77; B -2.11 0.53 1.77; Hf 0.92 -2.95 0.00; Hf -2.10 2.27 0.00; B -2.12 -1.22 -2.12; B -2.12 -1.22 2.12; B 2.61 1.51 -1.74; B 2.61 1.51 1.75"}, "path": {"about": "Energies here are r²SCAN's with the quicker settings, over form A, which is the lowest with the final ones. These hops can be repeated without end, and each round advances the guest by 1.57 Å along [1 0 0] on average.", "forms": {"A": {"energy, eV": 0.0, "form": "The guest lies off the sites, 0.83 Å from the nearest. Empty sites: Hf (0.8 Å from the guest), Hf (2.3 Å from the guest)."}}, "hops": [{"from": "A", "to": "A", "in which": "an atom of Hf moves 3.06 Å", "top, eV": 4.48}, {"from": "A", "to": "A", "in which": "the guest moves 1.47 Å", "top, eV": 0.12}]}, "notes_on_the_results": {"doubts": ["In r²SCAN the guest and a vacancy on the Hf sites still repel by 0.48 eV when 5.43 Å apart. If that comes from the cell's size, that site's solution, binding and activation energies are off by up to as much.", "A host atom's hop limits the path, and atoms can take wrong sites well under its top. Cycles with two host atoms on wrong sites weren't tried, so the barrier is an upper bound."]}, "run_times": ["r²SCAN relaxation of the perfect supercell, in our DFT code (192 atoms): 156 s on 16 vCPUs (AMD EPYC).", "r²SCAN single points at the full cutoff, on the fine mesh with a search for lower electronic states, and on the coarse mesh, in our DFT code, 7 runs (191 to 192 atoms): 704 to 1,682 s each on 32 vCPUs (AMD EPYC, Intel Xeon).", "single points in PBEsol, RPBE, optB86b-vdW, in our DFT code, 4 runs (191 to 192 atoms): 279 to 1,900 s each on 8 vCPUs (AMD EPYC).", "relaxations of a reference crystal or molecule in each functional, in our DFT code, 8 runs (1 to 36 atoms): 7 to 37 s each on 8 vCPUs (AMD EPYC).", "a search for forms and paths with the learned potential PET-OMat-S 1.0, which only proposes structures (191 atoms): 2,065 s on 8 vCPUs (AMD EPYC).", "a stretch of the search for the lowest path, which is many r²SCAN relaxations and elastic bands, in our DFT code, 9 runs (191 atoms): 10 to 3,646 s each on 16 vCPUs (AMD EPYC, Intel Xeon).", "single points in HSE06, in our DFT code (191 atoms): 96 s on one H200.", "a search for single sites' forms with the learned potential PET-OMat-S 1.0, which only proposes structures, 2 runs (191 to 192 atoms): 224 to 1,089 s each on 4 vCPUs (AMD EPYC).", "r²SCAN relaxations of one site, in our DFT code, 2 runs (191 to 192 atoms): 166 to 242 s each on 8 vCPUs (AMD EPYC)."]}